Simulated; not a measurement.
{"formula": "Sc2ZrO", "space_group": "Cmmm", "property": "surface energy and work function", "of": {"face": "(1 1 0)", "terminations": ["Zr, with Sc at 1.45 Å beneath it as cut", "Sc, with O at 0.69 Å beneath it as cut"]}, "method": {"name": "r²SCAN on a slab", "program": "dft", "known_error": "In our r²SCAN tests, work functions were 0.2 eV too low on average and up to 0.7 (37 faces of 16 crystals), and five elements' mean surface energies within 21% of measurement; compounds' are untested."}, "notes": ["The surface stress is rough: in our test on one face of a metal, it went from 0.8 to 1.9 N/m with the mesh and the thickness.", "The cut breaks 36.4 Sc–Zr (3.25 to 3.48 Å), 6.1 Sc–Sc (2.92 Å) and 6.1 Zr–O (2.42 Å) bonds per nm², for the two new faces together.", "The slab's two sides differ, so its energy and stress are their means, and any pair of numbers is in the order of the terminations.", "The slab is bare and stoichiometric. A learned potential (PET-OMat) chose its cut and starting positions, from which r²SCAN relaxed it, with its middle held. A reconstruction may have been missed, and no other thickness was tried."], "structure": {"cell": {"a": 4.842, "b": 9.11, "c": 3.195}, "sites": [["Sc", "4i", 0, 0.1606, 0], ["Zr", "2c", 0.5, 0, 0.5], ["O", "2d", 0, 0, 0.5]], "relaxed_in": "r²SCAN", "starting_structure": "a calculated one, made by putting other elements into a structure from the Materials Project or the Crystallography Open Database and relaxing it with the learned potential PET-OMat", "slab": {"atoms": 16, "thickness_A": 17.1, "surface_cell": {"a": 3.19, "b": 5.16, "gamma": 90.0}}}, "values": {"mean_surface_energy_J_per_m2": 1.69, "work_function_eV": [3.28, 3.26], "mean_tensile_surface_stress_averaged_over_directions_N_per_m": 1.1, "outer_atoms_move_out_from_slab_middle_A": [{"Zr": -0.23}, {"Sc": -0.1}]}, "ground_state": {"method": "r²SCAN", "program": "dft", "energy_above_hull_meV_per_atom": 40, "magnetic_order": "none"}, "notes_on_the_results": {"notes": ["Another cut of this face gives 1.6 J/m².", "The remaining notes are on the crystal's structure and ground state.", "Another structure of this formula, one from Alexandria in space group P6_3/mmc, lies 6 meV per atom below the crystal."]}, "run_times": {"this_property": ["The learned potential PET-OMat, first guess at the structure, which DFT may not use (4 atoms): 9 s on 4 vCPUs (Intel Xeon).", "The learned potential PET-OMat, screening and relaxations of candidate slabs, 3 runs (at most 112 atoms): from 32 s (1 face) to 96 s (13 faces) on 16 vCPUs, summing to 2.7 min.", "r²SCAN relaxation in a fixed cell, 4 runs (cell with vacuum): from 11 s (12 atoms, 96 k-points, 5 steps) to 35 s (32 atoms, 48 k-points, 6 steps) on 16 vCPUs (AMD EPYC), summing to 94 s.", "r²SCAN single point, 6 runs: from 15 s (4 atoms, 2,992 k-points) to 1.9 min (28 atoms, 102 k-points, cell with vacuum) on 4 vCPUs, summing to 6.2 min.", "r²SCAN single point, 2 runs (cell with vacuum): 11 s (12 atoms, 204 k-points) and 63 s (16 atoms, 187 k-points) on 16 vCPUs.", "Together these used 1.9 vCPU-hours.", "These runs were for 4 cuts of its faces together."]}}